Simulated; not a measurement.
{"formula": "SrLa4Al4TiO15", "space_group": "Pmma", "property": "spin–orbit splittings at the band edges", "method": {"name": "r²SCAN with spin–orbit coupling", "program": "dft", "known_error": "In our tests on 11 semiconductors with no atom heavier than tellurium, r²SCAN's split-off energies were typically 5% under the measured ones (in Carrier and Wei, arXiv:cond-mat/0403409), while its gaps are usually too narrow, and its spin splittings have had only one test against measurement (Sakano et al., arXiv:1205.3005)."}, "notes": ["The bands, and so the gap, were made self-consistent with spin–orbit coupling, with no atom moved.", "The crystal has an inversion, which with time reversal keeps every level twofold, so no band's spins are split.", "Coordinates of k are in the reciprocal axes of the conventional cell.", "The remaining notes are on the crystal's structure and ground state.", "The gap in r²SCAN is typically 20 to 30% too narrow, by our tests."], "values": {"r²SCAN_gap_without_the_coupling_eV": 2.65, "r²SCAN_gap_with_the_coupling_eV": 2.65, "valence_top_at": "zone-boundary point k = (0, 0.5, 0)", "conduction_bottom_at": "Γ", "valence_spin_splitting_meV": 0, "valence_spin_splitting_coefficient_α_eV_Å": 0, "conduction_spin_splitting_meV": 0, "conduction_spin_splitting_coefficient_α_eV_Å": 0}, "structure": {"cell": {"a": 5.381, "b": 3.819, "c": 26.957}, "sites": [["Sr", "2e", 0.25, 0, 0.053], ["La", "2e", 0.25, 0, 0.2522], ["La", "2e", 0.25, 0, 0.4505], ["La", "2e", 0.25, 0, 0.6484], ["La", "2e", 0.25, 0, 0.8455], ["Al", "2f", 0.25, 0.5, 0.1535], ["Al", "2f", 0.25, 0.5, 0.3515], ["Al", "2f", 0.25, 0.5, 0.5495], ["Al", "2f", 0.25, 0.5, 0.7473], ["Ti", "2f", 0.25, 0.5, 0.9479], ["O", "2b", 0, 0.5, 0], ["O", "2d", 0, 0.5, 0.5], ["O", "2e", 0.25, 0, 0.155], ["O", "2e", 0.25, 0, 0.3517], ["O", "2e", 0.25, 0, 0.5495], ["O", "2e", 0.25, 0, 0.7476], ["O", "2e", 0.25, 0, 0.9464], ["O", "4j", -0.0001, 0.5, 0.401], ["O", "4j", -0.0001, 0.5, 0.698], ["O", "4j", 0.0015, 0.5, 0.7971], ["O", "4j", 0.0006, 0.5, 0.8958]], "relaxed_in": "r²SCAN", "starting_structure": "a calculated one from the Materials Project"}, "ground_state": {"method": "r²SCAN", "program": "dft", "energy_above_hull_meV_per_atom": 7, "magnetic_order": "none"}, "notes_on_the_results": {"notes": ["Without the coupling, the conduction edge at the zone-boundary point k = (0, 0, 0.5) has three levels within 236 meV. With it, the second pair of levels there lies 56 meV higher than the first, and the third 240 meV higher. The closest fit to one threefold level has a split-off energy of 29 meV. That doesn't count as a value, since they may be unrelated f levels of La.", "Without the coupling, the valence edge isn't a threefold level that lies clear of the other bands, so it gets no split-off energy."]}, "run_times": {"this_property": ["r²SCAN+SOC single point with band energies (50 atoms, 24 k-points, with a search for the band edges over many further k-points): 45 s on 16 vCPUs (AMD EPYC)."]}}